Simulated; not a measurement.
{"formula": "HoYO2Te", "space_group": "P2_1/m", "property": "band gap", "method": {"name": "HSE06, without phonons or spin–orbit coupling, but for the values that name the coupling", "program": "our DFT code", "known_error": "In our tests on six semiconductors with 4f electrons in the core, HSE06's gap was narrower than the measured one, mostly an edge of absorption, by 0.35 eV on average and by up to 0.6."}, "notes": ["HSE06's band edges were sought on its k-mesh, at points where the ground state's bands lie at or near their edges, and where its own levels pointed to a narrower gap. So a place that symmetry doesn't fix is usually taken from those bands, and is only rough.", "Real 4f levels can lie within the gap, and absorb light below it.", "Coordinates of k are in the reciprocal axes of the conventional cell.", "The remaining notes are on the crystal's structure and ground state.", "Ho is calculated as trivalent, with its 4f electrons held in the core, so their moment and levels are left out. Its PAW file is pslibrary's, regenerated with an added f projector that was set by agreement with VASP.", "The ground state's values with spin–orbit coupling are our DFT code's without it, plus the changes that VASP finds in r²SCAN, since our DFT code can't add it with our PAW files that hold 4f electrons in the core."], "values": {"band_gap_eV": 2.63, "gap_type": "indirect", "valence_top_at": "near k = (0.24, 0, −0.1)", "conduction_bottom_at": "near k = (0.5, 0.44, −0.5)", "least_direct_gap_eV": 3.18, "least_direct_gap_at": "zone-boundary point k = (0.5, 0, 0)", "band_gap_with_spin_orbit_eV": 2.53, "least_direct_gap_with_spin_orbit_eV": 3.1}, "structure": {"cell": {"a": 6.744, "b": 4.045, "c": 7.694, "beta": 106.48}, "sites": [["Ho", "2e", 0.1611, 0.25, 0.4114], ["Y", "2e", 0.1676, 0.25, 0.9216], ["O", "2e", 0.9811, 0.25, 0.1237], ["O", "2e", 0.9921, 0.25, 0.62], ["Te", "2e", 0.5472, 0.25, 0.7589]], "relaxed_in": "r²SCAN", "starting_structure": "a calculated one from the Alexandria database"}, "ground_state": {"method": "r²SCAN", "program": "our DFT code", "energy_above_hull_meV_per_atom": 0, "band_gap_eV": 2.25, "band_gap_with_spin_orbit_eV": 2.15, "magnetic_order_without_4f_moments": "none"}, "notes_on_the_results": {"notes": ["The gap with spin–orbit coupling is HSE06's, less the 0.10 eV that the coupling takes from the gap in VASP's r²SCAN on this structure. That is only an estimate. The least direct gap with it is estimated in the same way. The coupling can't be added in our DFT code, since our PAW files with 4f electrons in the core are only scalar-relativistic."]}, "run_times": {"this_property": ["Our DFT code, HSE06 single point with band energies (10 atoms, 50 k-points, bands at 7 k-points): 2.0 min on 16 vCPUs (Intel Xeon)."]}}